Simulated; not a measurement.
{"formula": "Rb4Ac3ScS8", "space_group": "R-3m", "property": "relaxed structure and formation energy", "method": {"name": "r²SCAN+rVV10", "program": "dft", "known_error": "On compounds with a large volume per atom in our tests, it missed measured formation enthalpies by 0.06 eV per atom and volumes by 1.7% on average."}, "notes": ["A learned potential took the relaxation's first steps, and DFT finished it. No distortion of lower symmetry was looked for, except any that an order of spins or orbitals brings, so the crystal may be unstable against one.", "The values with spin–orbit coupling rest on a further run, with no atom moved. All the others leave it out.", "The hull is built from a list of measured and predicted phases of these elements, in the same method. Most of those were relaxed by a learned potential and then loosely by DFT, which in a few left the potential's cell as it was.", "In our tests the cohesive energies of 22 transition metals missed by 0.4 eV per atom on average, and a compound carries its elements' errors in proportion.", "A label such as Rb1 counts that element's sites, in the structure's order.", "The formation energy is relative to bcc Rb, hcp Sc (ferromagnetic in r²SCAN+rVV10, unlike the real metal; the moments lower that metal by about 40 meV per Sc atom), fcc Ac and orthorhombic S₈.", "Our list of phases has no other structure of this formula, so none was compared.", "Actinium has no stable isotope, so this crystal is radioactive.", "The gap in r²SCAN+rVV10 is typically 20 to 30% too narrow, by our tests."], "caution": "Some of these results are doubtful; see the notes after them.", "structure": {"cell": {"a": 8.584, "c": 22.894}, "sites": [["Rb", "3a", 0, 0, 0], ["Rb", "9e", 0.5, 0, 0], ["Sc", "3b", 0, 0, 0.5], ["Ac", "9d", 0.5, 0, 0.5], ["S", "6c", 0, 0, 0.2374], ["S", "18h", 0.1526, 0.8474, 0.5654]], "relaxed_in": "r²SCAN+rVV10", "before_relaxation": {"source": "a calculated one from the Alexandria database", "space_group": "R-3m", "cell": {"a": 8.64, "c": 23.19}, "sites": [["Rb", "3a", 0, 0, 0], ["Rb", "9e", 0.5, 0, 0], ["Sc", "3b", 0, 0, 0.5], ["Ac", "9d", 0.5, 0, 0.5], ["S", "6c", 0, 0, 0.2362], ["S", "18h", 0.153, 0.847, 0.5645]]}}, "values": {"formation_energy_eV_per_atom": -2.095, "energy_above_hull_meV_per_atom": 49, "cohesive_energy_eV_per_atom": 4.82, "band_gap_eV": 2.59, "density_g_per_cm3": 4.52, "volume_Å3_per_atom": 30.43, "magnetic_order": "none", "formation_energy_with_spin_orbit_eV_per_atom": -2.094, "band_gap_with_spin_orbit_eV": 2.54, "dimensions_of_bonding": 3, "is_polar": false, "nearest_neighbours_Å": {"Sc–S": 2.72, "Ac–S": 2.96, "Rb–S": 3.31}, "neighbours": {"Rb1": "6 S at 3.55 Å [RbS₆ octahedron, angles 82 to 98°]", "Rb2": "6 S (2 at 3.31 and 4 at 3.32 Å) [RbS₆ octahedron, angles 73 to 107°]", "Sc": "6 S at 2.72 Å [ScS₆ octahedron]", "Ac": "6 S (2 at 2.96 and 4 at 2.99 Å) [AcS₆ octahedron, angles 78 to 102°]", "S1": "3 Ac at 2.96 Å and 3 Rb at 3.31 Å", "S2": "1 Sc at 2.72 Å, 2 Ac at 2.99 Å and 3 Rb (2 at 3.32 and 1 at 3.55 Å)"}, "lowest_mixture_of_other_formulas": [{"formula": "RbAcS2", "space_group": "R-3m", "share_of_atoms": 0.75, "formation_energy_eV_per_atom": -2.184, "structure_is_by_analogy": true}, {"formula": "RbScS2", "space_group": "R-3m", "share_of_atoms": 0.25, "formation_energy_eV_per_atom": -2.024}], "energy_above_that_mixture_meV_per_atom": 49}, "notes_on_the_results": {"notes": ["Through its 6 S, Sc shares edges with 6 Ac. Through its 6 S, Ac shares edges with 2 Sc and 4 Ac. That count leaves out Rb.", "No moments survive from a start with parallel spins.", "Whether the band gap is direct is left open, since the calculated cell is nearly 4 copies of a smaller one, whose bands it folds together."]}, "run_times": {"relaxation_and_ground_state": ["The learned potential PET-MAD, first guess at the structure, which DFT may not use (16 atoms): 14 s on 4 vCPUs (Intel Xeon).", "r²SCAN+rVV10 single point, 2 runs (16 atoms): 37 s (16 k-points) and 1.7 min (25 k-points, spin-polarised) on 4 vCPUs (Intel Xeon).", "r²SCAN+rVV10 single point (16 atoms, 108 k-points): 15 s on 16 vCPUs (Intel Xeon).", "r²SCAN+rVV10 relaxation (16 atoms, 25 k-points, 4 steps): 41 s on 16 vCPUs (Intel Xeon).", "r²SCAN+rVV10 single point with band energies (16 atoms, 25 k-points, bands at 35 k-points): 22 s on 16 vCPUs (Intel Xeon).", "r²SCAN+rVV10 single point with band energies (16 atoms, 25 k-points, bands at 3 k-points): 30 s on 4 vCPUs (Intel Xeon).", "r²SCAN+rVV10+SOC single point with band energies (16 atoms, 16 k-points, bands at 7 k-points): 60 s on 16 vCPUs (Intel Xeon).", "Together these used 49 vCPU-minutes."]}}